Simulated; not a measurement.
{"formula": "Li4Ba2SrP4", "space_group": "Immm", "property": "orbital make-up of the electronic states", "method": {"name": "r²SCAN, with Löwdin's projections of the states", "program": "our DFT code", "known_error": "In our tests on 61 crystals, our DFT code and VASP agreed within 0.05 eV on a centre and 1 point on a share nine times in ten, but another choice of orbitals often changes a share by 10 to 60% of itself, and typically moves a centre by 0.1 eV, or by 0.3 for an early metal's d and 0.7 for a metal's p."}, "notes": ["Our DFT code projects the states on free atoms' orbitals, made orthogonal by Löwdin's method, and our own script averages over energy, so counts and shares are approximate.", "A shell's centre is the mean energy of the middle 80% of its filled states, over all its element's atoms, and its marks are the means around their 10% and 90% points. Its count includes its share of the bonds, so a formally empty shell has one too.", "Energies are from the valence-band top, and states are counted down to −17 eV. A shell may have gaps between its marks, so its centre is a mean and needn't be a level. Weight in a distant band can pull a mark far out, and the centre too.", "The shares of the highest filled and the lowest empty state are means over any states that are degenerate with them. Those within 0.3 eV can differ, since a flatter band nearby can outweigh that state.", "The rest of the states lies in shells that aren't named, such as most elements' outer s, or in no orbital, as between the atoms. Most metals' empty p shells aren't projected on, so their neighbours' counts and shares take in part of that weight.", "The empty d shells of Ba and Sr are projected on for the shares, and not for the counts.", "The d shells of Ba and Sr are wide enough to take in part of the neighbours' states, so their weight in the filled states can be too high.", "These states are calculated without spin–orbit coupling, which would split Ba 5p."], "values": {"filled_shells": {"Ba 5p": {"electrons_per_atom": 6.0, "centre_eV": -13.1, "lower_mark_eV": -13.5, "upper_mark_eV": -12.0}, "P 3p": {"electrons_per_atom": 4.7, "centre_eV": -1.77, "lower_mark_eV": -3.7, "upper_mark_eV": -0.7}}, "shares_within_0.3_eV_of_the_valence_band_top_percent": {"P 3p": 86, "Ba 5d": 8, "Sr 4d": 1, "the rest": 5}, "shares_within_0.3_eV_of_the_conduction_band_bottom_percent": {"Sr 4d": 44, "P 3p": 28, "Ba 5d": 7, "the rest": 21}, "shares_of_the_highest_filled_state_percent": {"P 3p": 93, "Ba 5d": 3, "Sr 4d": 1, "the rest": 3}, "shares_of_the_lowest_empty_state_percent": {"Sr 4d": 46, "P 3p": 26, "Ba 5d": 7, "the rest": 21}}, "structure": {"cell": {"a": 4.605, "b": 6.803, "c": 15.103}, "sites": [["Li", "8l", 0, 0.1956, 0.1741], ["Ba", "4i", 0, 0, 0.3669], ["Sr", "2b", 0, 0.5, 0.5], ["P", "4g", 0, 0.3327, 0], ["P", "4j", 0.5, 0, 0.2075]], "relaxed_in": "r²SCAN", "starting_structure": "a calculated one from the Open Quantum Materials Database"}, "ground_state": {"method": "r²SCAN", "program": "our DFT code", "energy_above_hull_meV_per_atom": 6, "magnetic_order": "none"}, "notes_on_the_results": {"notes": ["The highest energy at which Ba 5p holds most of the states is −12.86 eV, and the next band begins 1.70 eV above that.", "The remaining notes are on the crystal's structure and ground state.", "At its size, the gap in r²SCAN is typically 20 to 40% too narrow, by our tests, and can be under half the real one."]}, "run_times": {"this_property": ["Our DFT code, r²SCAN single point with density of states, 2 runs (11 atoms, 7×7×7 k-mesh, 13×13×13 k-mesh for the density of states): 44 to 51 s each on 16 vCPUs (Intel Xeon).", "Of these, the runs added for the analysis of the shells (methods run: r²SCAN) used 14 vCPU-minutes.", "Of these, the runs added for the analysis of the band edges (methods run: r²SCAN) used 12 vCPU-minutes.", "A calculation may also rest on runs that weren't added for it."]}}